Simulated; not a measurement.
{"formula": "Sr6SbP2Cl3", "space_group": "C2/m", "property": "orbital make-up of the electronic states", "method": {"name": "r²SCAN+rVV10, with Löwdin's projections of the states", "program": "our DFT code", "known_error": "In our tests on 61 crystals, our DFT code and VASP agreed within 0.05 eV on a centre and 1 point on a share nine times in ten, but another choice of orbitals often changes a share by 10 to 60% of itself, and typically moves a centre by 0.1 eV, or by 0.3 for an early metal's d and 0.7 for a metal's p."}, "notes": ["Our DFT code projects the states on free atoms' orbitals, made orthogonal by Löwdin's method, and our own script averages over energy, so counts and shares are approximate.", "A shell's centre is the mean energy of the middle 80% of its filled states, over all its element's atoms, and its marks are the means around their 10% and 90% points. Its count includes its share of the bonds, so a formally empty shell has one too.", "Energies are from the valence-band top, and states are counted down to −17 eV. A shell may have gaps between its marks, so its centre is a mean and needn't be a level. Weight in a distant band can pull a mark far out, and the centre too.", "The shares of the highest filled and the lowest empty state are means over any states that are degenerate with them. Those within 0.3 eV can differ, since a flatter band nearby can outweigh that state.", "The rest of the states lies in shells that aren't named, such as most elements' outer s, or in no orbital, as between the atoms. Most metals' empty p shells aren't projected on, so their neighbours' counts and shares take in part of that weight.", "The empty d shell of Sr is projected on for the shares, and not for the counts.", "The d shell of Sr is wide enough to take in part of the neighbours' states, so its weight in the filled states can be too high.", "These states are calculated without spin–orbit coupling, which would split Sb 5p.", "The remaining notes are on the crystal's structure and ground state.", "Without spin–orbit coupling, a narrow gap in r²SCAN+rVV10 of a compound of Sb, Te, Hg or Tl can be too wide as well as too narrow."], "values": {"filled_shells": {"Sb 5s": {"electrons_per_atom": 1.7, "centre_eV": -7.97, "lower_mark_eV": -8.1, "upper_mark_eV": -7.6}, "Sb 5p": {"electrons_per_atom": 5.0, "centre_eV": -1.01, "lower_mark_eV": -1.8, "upper_mark_eV": -0.4}, "P 3p": {"electrons_per_atom": 5.0, "centre_eV": -1.29, "lower_mark_eV": -1.8, "upper_mark_eV": -0.8}, "Cl 3p": {"electrons_per_atom": 5.8, "centre_eV": -5.52, "lower_mark_eV": -5.9, "upper_mark_eV": -5.3}}, "shares_within_0.3_eV_of_the_valence_band_top_percent": {"Sb 5p": 66, "Sr 4d": 30, "P 3p": 1, "Cl 3p": 1, "the rest": 2}, "shares_within_0.3_eV_of_the_conduction_band_bottom_percent": {"Sr 4d": 91, "P 3p": 1, "Sb 5p": 1, "Cl 3p": 1, "the rest": 7}, "shares_of_the_highest_filled_state_percent": {"Sb 5p": 70, "Sr 4d": 26, "Cl 3p": 2, "the rest": 1}, "shares_of_the_lowest_empty_state_percent": {"Sr 4d": 96, "the rest": 4}}, "structure": {"cell": {"a": 19.265, "b": 4.506, "c": 8.75, "beta": 100.11}, "sites": [["Sr", "4i", 0.1668, 0, 0.1121], ["Sr", "4i", 0.1752, 0, 0.5736], ["Sr", "4i", 0.4899, 0, 0.7446], ["Sb", "2a", 0, 0, 0], ["P", "4i", 0.3327, 0, 0.6569], ["Cl", "2c", 0, 0, 0.5], ["Cl", "4i", 0.3286, 0, 0.1612]], "relaxed_in": "r²SCAN+rVV10", "starting_structure": "a calculated one from the Alexandria database"}, "ground_state": {"method": "r²SCAN+rVV10", "program": "our DFT code", "energy_above_hull_meV_per_atom": 57, "magnetic_order": "none"}, "run_times": {"this_property": ["Our DFT code, r²SCAN+rVV10 single point with density of states, 2 runs (12 atoms, 108 k-points, 1,183-point k-mesh for the density of states): 31 to 71 s each on 16 vCPUs.", "Of these, the runs added for the analysis of the shells (methods run: r²SCAN+rVV10) used 8.3 vCPU-minutes.", "Of these, the runs added for the analysis of the band edges (methods run: r²SCAN+rVV10) used 19 vCPU-minutes.", "A calculation may also rest on runs that weren't added for it."]}}